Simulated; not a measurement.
{"formula": "Sc2Ge2O7", "space_group": "C2/m", "property": "point defect", "of": {"defect": "O vacancy", "site": ["O", "2c", 0, 0, 0.5]}, "method": {"name": "HSE06 supercell at one k-point, with the atoms held where r²SCAN left them after a search in PBEsol, and corrected for its size", "program": "VASP 6.6.1, with our DFT code for the band gap and the permittivities, and pydefect 0.10.1 for the correction", "known_error": "Seven anion vacancies' levels were 0.5 eV from measured ones on average."}, "notes": ["The remaining notes are on the crystal's structure and ground state.", "The gap in r²SCAN is typically 20 to 30% too narrow, by our tests."], "caution": "Some of these results are doubtful; see the notes after them.", "structure": {"cell": {"a": 6.569, "b": 8.696, "c": 4.921, "beta": 102.68}, "sites": [["Sc", "4g", 0, 0.3093, 0], ["Ge", "4i", 0.2369, 0, 0.4039], ["O", "2c", 0, 0, 0.5], ["O", "4i", 0.4128, 0, 0.7296], ["O", "8j", 0.2382, 0.1669, 0.2046]], "relaxed_in": "r²SCAN", "starting_structure": "a calculated one from the Open Quantum Materials Database"}, "values": {"host_band_gap_eV": 6.33, "stable_charges": null, "transition_levels": [{"charges": "+2/0", "above_valence_band_eV": 3.17, "below_conduction_band_eV": 3.17}, {"charges": "0/-2", "above_valence_band_eV": null, "below_conduction_band_eV": null}]}, "ground_state": {"method": "r²SCAN", "program": "our DFT code", "energy_above_hull_meV_per_atom": 11, "magnetic_order": "none"}, "notes_on_the_results": {"notes": ["The perfect crystal gains by a distortion that a defect or a carrier set off in another calculation, so it is probably unstable at 0 K, and these numbers are for the undistorted form.", "Charges from +2 to −2 were calculated, in a supercell of 66 atoms whose images lie 9.8 Å apart. There, at one mean-value k-point, away from Γ, VASP relaxed 15 defect structures with PBEsol, and then, with r²SCAN, the best at each charge that the defect held. A relaxation stops, often at its first step in the second functional, once it is predicted to gain under 4 meV more in the first or 8 meV in the second, and that gain is counted. One that runs out of steps may have up to 50 meV left. The size correction (after Kumagai and Oba) uses a static permittivity of 12 to 43 by axis. Of two sites it is on the one that is lowest at a charge of +2, by 1.39 eV in PBEsol. Its other charges were started only there, and on another site its levels may differ.", "VASP then ran HSE06 on five of the defect's structures and on the perfect cell, with the atoms held. Those are the states that were stable in r²SCAN or might become so, and the hybrid hasn't tested any other charge. The valence-band top is the perfect cell's highest level, moved by r²SCAN's step from its k-point to the true top, and the gap of 6.3 eV is HSE06's by our DFT code.", "The study in r²SCAN has these doubts. At a charge of −2, but for the move of the conduction-band bottom to HSE06's, electrons are bound hardly more deeply than in the perfect crystal, if at all, and may lie on the host. So that charge isn't counted. Whether a charge more negative than 0 is stable isn't known, since that turns on an energy that this method can't give. The hybrid ran only on its structures, so a level beside a charge of −2 isn't settled here either.", "As the Fermi level rises through the gap, the defect's charge seems to go from +2 to 0, then −2. (+2/0) lies 3.17 eV above the valence-band top and 3.17 eV below the conduction-band bottom. It takes more than one electron at once (negative U), and there the charge +1 lies 1.16 eV higher. (0/−2) isn't settled, and came out 5.18 eV above the valence-band top and 1.15 eV below the conduction-band bottom. It takes more than one electron at once (negative U), and there the charge −1 lies 0.23 eV higher.", "Counting from the valence-band top, the study from r²SCAN's energies, in the same gap, has (+2/0) at 3.03 eV; (0/−2) at 5.04 eV. Not all of that study's levels are settled.", "At a charge of +2, its 2 nearest Ge (at first 1.72 Å away) move about 0.45 Å outwards. At a charge of 0, its 2 nearest Ge (at first 1.72 Å away) move about 0.45 Å inwards. At a charge of −2, its 2 nearest Ge (at first 1.72 Å away) move about 0.3 Å inwards.", "It didn't settle on every site, so a lower one may have been missed.", "HSE06 often makes so wide a gap too narrow, by a few tenths of an eV or, in the widest, by over 2 eV, so levels may lie further from one edge or both than is given, and one just inside the true gap may be missed.", "The remaining notes are on the crystal's structure and ground state.", "The crystal lies 11 meV per atom above another structure of this formula, one from the Materials Project in space group Fd-3m."]}, "run_times": {"this_property": ["Our DFT code, r²SCAN single point (11 atoms, 80 k-points): 5 s on 4 vCPUs (AMD EPYC).", "Our DFT code, HSE06 single point with band energies (11 atoms, 48 k-points, bands at 2 k-points): 27 s on 16 vCPUs (AMD EPYC).", "Our DFT code, r²SCAN single point with band energies (11 atoms, 144 k-points, bands at 4 k-points): 7 s on 4 vCPUs (AMD EPYC).", "Our DFT code, r²SCAN DFPT Γ-point phonons, permittivity and Born charges with their ground state (11 atoms, 80 k-points, further k-points of its own for the field's response): 20 s on 16 vCPUs (AMD EPYC).", "pydefect, finite-size charge corrections, 20 runs: 2 to 3 s each on 4 vCPUs (AMD EPYC), summing to 47 s.", "Its runs, timed or not, include those on the perfect crystal, and the semilocal search for the defect's structures."]}}